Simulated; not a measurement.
{"formula": "ScV5Ru6", "space_group": "Cmmm", "property": "magnetocrystalline anisotropy and orbital moments", "method": {"name": "r²SCAN with spin–orbit coupling, in the projected form, by second variation, summed by tetrahedra", "program": "dft", "known_error": "On 20 ferromagnetic metals in our tests, given their measured structures and orders, it had the measured easy direction for 16 and the anisotropy constant within a factor of two for 10, but another order can reverse its sign. r²SCAN has no unique form for spins that can tilt. On 60 random magnets with small cells, in the DFT code but with smearing, older PAW data and coarser k-meshes, the spin–orbit part in its multicollinear form, which we trust less, differed from the projected form's by a median of 21%, and had the other sign for 6. In the projected form, second variation came within 10% of self-consistent runs for 56 of the 58 of those that had both."}, "notes": ["The anisotropy is for 0 K, and includes the dipolar energy. We haven't tested the orbital moments against measurements.", "An element's sites are numbered as they come in the structure.", "The remaining notes are on the crystal's structure and ground state.", "r²SCAN can give a metal moments that are too large, or that the real one lacks, and can choose the wrong order."], "caution": "Some of these results are doubtful; see the notes after them.", "values": {"anisotropy_constant_MJ_per_m3": 0.057, "anisotropy_energy_meV_per_magnetic_atom": 0.03, "easy_axis": "a", "hard_axis": "b", "direction_is_clear_of_the_k_point_error": false, "spin_magnetisation_T": 0.21, "orbital_moments_μB": {"spins along a": {"V1": -0.004, "V2": -0.018, "V3": -0.002, "Ru1": 0.007, "Ru2": 0.008}, "spins along c": {"V1": -0.008, "V2": -0.004, "V3": -0.01, "Ru1": 0.009, "Ru2": 0.008}}}, "structure": {"cell": {"a": 4.242, "b": 12.761, "c": 6.16}, "sites": [["Sc", "2a", 0, 0, 0], ["V", "2d", 0, 0, 0.5], ["V", "4i", 0, 0.3263, 0], ["V", "4j", 0, 0.3333, 0.5], ["Ru", "4l", 0, 0.5, 0.2642], ["Ru", "8n", 0, 0.1688, 0.2652]], "relaxed_in": "r²SCAN", "starting_structure": "a calculated one from the Alexandria database"}, "ground_state": {"method": "r²SCAN", "program": "dft", "energy_above_hull_meV_per_atom": 29, "magnetic_order": "ferromagnetic"}, "notes_on_the_results": {"notes": ["Spin–orbit coupling is added to the collinear state by second variation. In r²SCAN the spin moments within atomic spheres are V1 0.11, V2 1.27, V3 0.29, Ru1 −0.12, Ru2 −0.08 μB.", "The easiest direction comes out as a. Spins along c cost 0.0298 meV per magnetic atom more, and along b, the hardest, 0.0643. The barrier between the first two is K = 0.057 MJ/m³, to within about 0.037 from the k-points and how they are summed. K is too near its error, so which direction is easier isn't settled.", "In meV per magnetic atom, the energy along c less that along a is made of +0.0024 from spin–orbit coupling in second variation with smearing, +0.0203 from removing the smearing and +0.0070 from the dipolar fields between the atoms (without a sample's shape). Half the change in each element's spin–orbit energy is Sc −0.0002, V +0.0565, Ru −0.0567. That splits what two elements cause together equally between them, and would add up to the first part if second order were exact. The shares leave out what removing the smearing adds, so they are at best a rough guide to which element causes the anisotropy.", "Orbital moments are means over a site's atoms, projected on orthogonalised (Löwdin) atomic orbitals, in second variation, and positive where parallel to the atom's spin.", "The anisotropy field 2|K|/M would be 0.69 T and the hardness 1.28, but no field, magnetic hardness or energy product is given as a value, since K's sign isn't settled.", "The elements' parts nearly cancel, so second variation may be far off a self-consistent result.", "The dipolar part is summed over the spin density of the run without spin–orbit coupling. It leaves out each atom's field on itself, taking an atom to be all the points that lie nearest to it. With touching spheres as the atoms, it would be +0.0076 meV per magnetic atom, in place of +0.0070.", "In its projected form, r²SCAN sees the spin density only along the direction that is being tested, so a tilt of the spins away from that direction has no exchange field.", "The finest k-mesh has 2,400 points. The directions' energies are summed on it by tetrahedra, which have no smearing but converge more slowly with the k-mesh. The density, the spin and orbital moments and the elements' shares have a Gaussian smearing of 0.1 eV. The PAW data and the cutoff, of 495 eV, are the defaults of the DFT code."]}, "run_times": {"this_property": ["r²SCAN single point (12 atoms, 300 k-points, spin-polarised): 16 s on 8 vCPUs (Intel Xeon).", "NumPy and SciPy, dipolar sum over the spin density: 4 s on 8 vCPUs (Intel Xeon).", "r²SCAN single point with force-theorem magnetic anisotropy, continued from the converged state (12 atoms, 300 k-points, 2,400-point k-mesh for the non-self-consistent bands, spin-polarised): 3.5 min on 8 vCPUs (Intel Xeon).", "Together these used 31 vCPU-minutes."]}}